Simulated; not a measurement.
{"formula": "NbCuZnIn", "space_group": "Pmmm", "property": "Bader charges", "method": {"name": "r²SCAN, with Bader's analysis of the density", "program": "our DFT code", "known_error": "In our tests on over 100 crystals, our DFT code's and VASP's mean charges of an element differed by 0.01 e in the median, and by about 0.3 e at most, in perchlorates, where our DFT code's match a calculation with all the electrons."}, "notes": ["A Bader charge is not an oxidation state: in a salt it's usually smaller, and in an alloy it also counts how the atoms share the space.", "Our own script averages the atoms' charges, and gives any maximum of the density on a bond between two like atoms of a non-metal or metalloid to those atoms.", "Electrons between the atoms, as in an electride, count as an atom's unless the density has a maximum there."], "structure": {"cell": {"a": 3.946, "b": 3.978, "c": 4.114}, "sites": [["Nb", "1a", 0, 0, 0], ["Cu", "1d", 0.5, 0, 0.5], ["Zn", "1f", 0.5, 0.5, 0], ["In", "1g", 0, 0.5, 0.5]], "relaxed_in": "r²SCAN", "starting_structure": "a calculated one from the Alexandria database"}, "values": {"mean_charges_e": {"Nb": 0.82, "Cu": -0.45, "Zn": -0.27, "In": -0.1}, "mean_basin_volumes_Å3": {"Nb": 16.1, "Cu": 15.0, "Zn": 15.0, "In": 18.5}}, "ground_state": {"method": "r²SCAN", "program": "our DFT code", "energy_above_hull_meV_per_atom": 81, "magnetic_order": "none"}, "run_times": {"this_property": ["Our DFT code, r²SCAN single point with Bader charges (4 atoms, 3,168 k-points): 68 s on 4 vCPUs (Intel Xeon)."]}}